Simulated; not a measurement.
{"formula": "Ac2CuPdO6", "space_group": "P2_1/c", "property": "orbital make-up of the electronic states", "method": {"name": "r²SCAN+U (U = 3 eV on Cu), with Löwdin's projections of the states", "program": "our DFT code", "known_error": "In our tests on eleven compounds of Cr to Ni, VASP's U, which acts on other orbitals than our DFT code's, gave the d states 1 to 9 points more of the valence edge, in one made the lowest empty state another band's, and moved the d states' centre up by up to 0.4 eV and the anion's p down by up to 0.6 in the five where those were compared, while another choice of orbitals often changes a share by 10 to 60% of itself."}, "notes": ["Our DFT code projects the states on free atoms' orbitals, made orthogonal by Löwdin's method, and our own script averages over energy, so counts and shares are approximate.", "A shell's centre is the mean energy of the middle 80% of its filled states, over all its element's atoms, and its marks are the means around their 10% and 90% points. Its count includes its share of the bonds, so a formally empty shell has one too.", "What a shell has below the lowest energy that is counted, as in the 2s bands of N, O and F, is left out, so its count can be short.", "Energies are from the valence-band top, and states are counted down to −12 eV. A shell may have gaps between its marks, so its centre is a mean and needn't be a level. Weight in a distant band can pull a mark far out, and the centre too.", "The U lowers the filled states of the shell that it acts on and raises the empty ones, so these figures depend on its size.", "The shares of the highest filled and the lowest empty state are means over any states that are degenerate with them. Those within 0.3 eV can differ, since a flatter band nearby can outweigh that state.", "The rest of the states lies in shells that aren't named, such as most elements' outer s, or in no orbital, as between the atoms. Most metals' empty p shells aren't projected on, so their neighbours' counts and shares take in part of that weight.", "The d shell of Ac is wide enough to take in part of the neighbours' states, so its weight in the filled states can be too high.", "The f shell of Ac is empty in the free atom, so its count is mixed in from other states, and its weight in the filled states depends much on the projection.", "The values leave out spin–orbit coupling.", "The remaining notes are on the crystal's structure and ground state.", "In our tests on ten oxides and oxychlorides of divalent Cu, the gap in r²SCAN with a U missed measured ones by 0.4 eV on average, and was from 1.0 too narrow to 0.4 too wide.", "r²SCAN+U can choose the wrong magnetic order, or give one to a crystal that really has none.", "Where Cu is beyond divalent, the gap and the moments can be false: r²SCAN with a U gave both to LaCuO₃, whose films are paramagnetic metals (Wang et al., arXiv:2504.07369, 2025)."], "caution": "The crystal's structure or ground state is in some doubt; see the notes after the results.", "values": {"filled_shells": {"Cu 3d": {"electrons_per_atom": 9.1, "centre_eV": -3.68, "lower_mark_eV": -5.5, "upper_mark_eV": -1.2}, "Pd 4d": {"electrons_per_atom": 7.9, "centre_eV": -3.52, "lower_mark_eV": -5.7, "upper_mark_eV": -0.4}, "Ac 6d": {"electrons_per_atom": 1.1, "centre_eV": -2.78, "lower_mark_eV": -5.2, "upper_mark_eV": -0.8}, "Ac 5f": {"electrons_per_atom": 0.4, "centre_eV": -2.5, "lower_mark_eV": -5.2, "upper_mark_eV": -0.7}, "O 2p": {"electrons_per_atom": 4.8, "centre_eV": -2.38, "lower_mark_eV": -5.2, "upper_mark_eV": -0.5}}, "shares_within_0.3_eV_of_the_valence_band_top_percent": {"O 2p": 62, "Pd 4d": 23, "Cu 3d": 8, "Ac 6d": 2, "Ac 5f": 1, "the rest": 4}, "shares_within_0.3_eV_of_the_conduction_band_bottom_percent": {"Cu 3d": 41, "O 2p": 31, "Pd 4d": 19, "Ac 6d": 1, "the rest": 7}, "shares_of_the_highest_filled_state_percent": {"O 2p": 63, "Pd 4d": 23, "Cu 3d": 9, "Ac 6d": 2, "Ac 5f": 1, "the rest": 3}, "shares_of_the_lowest_empty_state_percent": {"Cu 3d": 37, "O 2p": 29, "Pd 4d": 24, "Ac 6d": 1, "the rest": 9}}, "structure": {"cell": {"a": 5.568, "b": 5.543, "c": 10.011, "beta": 123.26}, "sites": [["Cu", "2a", 0, 0, 0], ["Pd", "2d", 0.5, 0, 0.5], ["Ac", "4e", 0.2427, 0.0258, 0.7493], ["O", "4e", 0.1813, 0.2177, 0.4677], ["O", "4e", 0.2504, 0.7132, 0.4691], ["O", "4e", 0.314, -0.0011, 0.2619]], "relaxed_in": "r²SCAN+U (U = 3 eV on Cu)", "starting_structure": "a calculated one from the Alexandria database"}, "ground_state": {"method": "r²SCAN+U", "program": "our DFT code", "energy_above_hull_meV_per_atom": 0, "magnetic_order": "antiferromagnetic"}, "notes_on_the_results": {"notes": ["The remaining notes are on the crystal's structure and ground state.", "The electrons with a U may settle in several states, and this is the lowest that a search found in this cell."]}, "run_times": {"this_property": ["Our DFT code, r²SCAN+U single point with density of states (40 atoms, 96 k-points, 360-point k-mesh for the density of states, spin-polarised): 8.9 min on 16 vCPUs (Intel Xeon)."]}}